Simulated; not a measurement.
{"formula": "VTeSe", "space_group": "P-1", "property": "altermagnetism and spin splitting", "method": {"name": "r²SCAN+rVV10", "program": "dft", "known_error": "Its classing of a given order agreed with a second analysis for all 137 antiferromagnets in our tests, so it is as sure as the calculated order and structure."}, "notes": ["The values leave out spin–orbit coupling.", "The remaining notes are on the crystal's structure and ground state.", "Without a U, r²SCAN+rVV10 can turn an insulating sulfide or selenide with moments into a metal, as r²SCAN did GaV₄S₈ in our tests, though most such metals had no gap in HSE06 either.", "r²SCAN+rVV10 can give a metal moments that are too large, or that the real one lacks, and can choose the wrong order."], "caution": "The crystal's structure or ground state is in some doubt; see the notes after the results.", "structure": {"cell": {"a": 6.112, "b": 6.585, "c": 7.014, "alpha": 91.39, "beta": 90.22, "gamma": 92.1}, "sites": [["V", "2i", 0.2352, 0.0012, 0.3825], ["V", "2i", 0.2356, 0.9892, 0.8556], ["Te", "2i", 0.0918, 0.2801, 0.6337], ["Te", "2i", 0.4078, 0.743, 0.118], ["Se", "2i", 0.0976, 0.2246, 0.1314], ["Se", "2i", 0.4114, 0.7751, 0.6203]], "relaxed_in": "r²SCAN+rVV10", "starting_structure": "a calculated one from the Alexandria database"}, "values": {"is_altermagnet": false, "largest_spin_moment_within_a_sphere_μB": 1.41, "best_other_order_less_best_altermagnet_meV_per_magnetic_atom": -61}, "ground_state": {"method": "r²SCAN+rVV10", "program": "dft", "energy_above_hull_meV_per_atom": 116, "magnetic_order": "antiferromagnetic", "kind_of_order_is_decided_in_this_method": false}, "notes_on_the_results": {"notes": ["In the calculated order, spins are parallel out to 3.32 Å, and opposed in all of the V2–V2 pairs at 3.53 Å and in all of the V1–V1 pairs at 3.63 Å. An element's sites are numbered as they come in the structure. The real crystal's pattern can be another.", "It isn't an altermagnet, since a translation takes one spin's atoms to the other's, which makes the two spins' bands the same at every k-point. Of the orders that were searched, the best altermagnet lies 61 meV per V higher. That compares the best order of each sort on the structure and k-points of the search's rougher runs, and so leaves out what each gains by relaxing.", "The remaining notes are on the crystal's structure and ground state.", "The crystal's relaxation began in space group P2_1/c with 12 atoms in the primitive cell, and didn't keep that symmetry.", "Another structure of this formula, one from Alexandria in space group C2/m, lies 39 meV per atom below the crystal.", "The magnetic order is undecided, since the lowest states are too close to rank with confidence.", "Against the structure on which the magnetic orders were first compared, the lowest one's relaxation strains the crystal by up to 2.0% and shifts atoms by up to 0.18 Å."]}}